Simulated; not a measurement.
{"formula": "La3RhAu2", "space_group": "C2/m", "property": "plasma frequency and Fermi velocity", "method": {"name": "r²SCAN", "program": "The DFT code and BoltzTraP2 26.3.1", "known_error": "In our tests on 28 metals, its plasma frequencies missed the measured ones by 13% in the median and were mostly too high, most of all in the magnets Fe and FeSn, at 1.7 and 2.6 times the measured."}, "notes": ["BoltzTraP2 interpolated the bands from 3913 irreducible k-points. The sums over the Fermi surface are at 300 K, without spin–orbit coupling. The plasma frequency is Drude's, unscreened. All electrons are taken to have one mean free path λ, which isn't calculated. Correlations that make electrons heavier are left out."], "values": {"plasma_frequency_eV": 3.33, "rms_fermi_velocity_1e5_m_per_s": 4.77, "resistivity_times_mean_free_path_1e-16_ohm_m2": 22.3, "lowest_plasma_frequency_eV": 3.25, "highest_plasma_frequency_eV": 3.46, "resistivity_times_mean_free_path_along_best_axis_1e-16_ohm_m2": 20.0, "resistivity_times_mean_free_path_along_worst_axis_1e-16_ohm_m2": 23.8}, "structure": {"cell": {"a": 7.464, "b": 12.804, "c": 7.548, "beta": 108.87}, "sites": [["La", "4i", 0.2811, 0, 0.7792], ["La", "8j", 0.2444, 0.323, 0.7647], ["Rh", "4g", 0, 0.331, 0], ["Au", "2a", 0, 0, 0], ["Au", "2d", 0, 0.5, 0.5], ["Au", "4h", 0, 0.1534, 0.5]], "relaxed_in": "r²SCAN", "starting_structure": "a calculated one from the Alexandria database"}, "ground_state": {"method": "r²SCAN", "program": "dft", "energy_above_hull_meV_per_atom": 46, "magnetic_order": "none"}, "notes_on_the_results": {"notes": ["The plasma frequency is 3.46 eV at 3° from the normal to the ab plane, 3.28 along b and 3.25 at 3° from a, with a root mean square of 3.33. On their own k-mesh, these sums have 0.53 states per eV and atom at the Fermi level.", "The resistivity times λ is 20.0 × 10⁻¹⁶ Ω m² normal to the ab plane, 23.5 along a and 23.8 along b, with a harmonic mean of 22.3."]}, "run_times": {"this_property": ["r²SCAN single point with band energies, 14 runs (12 atoms, 135 k-points): from 21 s (bands at 75 k-points) to 87 s (bands at 783 k-points) on 16 vCPUs, summing to 11 min.", "BoltzTraP2, band interpolation and Boltzmann transport, 4 runs (12 atoms, 7 bands): from 3 s (75 irreducible k-points) to 8 s (1,241 irreducible k-points) on 4 vCPUs (AMD EPYC), summing to 19 s.", "BoltzTraP2, band interpolation and Boltzmann transport (12 atoms, 7 bands, 3,913 irreducible k-points): 36 s on 32 vCPUs (AMD EPYC).", "Together these used 3.4 vCPU-hours."]}}